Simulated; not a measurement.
{"material": "Zr₅Si₃ on GaP(001)", "family": "semiconductors under one contact", "design": {"semiconductor": "GaP", "face": "(001)", "contact": "Zr5Si3"}, "name": "Zr₅Si₃ on GaP(001)", "semiconductor": "GaP", "semiconductor_face": "(001)", "contact": "Zr5Si3", "contact_structure": "Mn₅Si₃ type", "contact_space_group": "P6_3/mcm", "spin": "none, so any magnetic order is left out", "terminating_element": null, "segregated_element": null, "method": "Periodic cells of alternating semiconductor and contact, each with two interfaces and its own orientation of the contact, which takes the strain. The learned potential PET-MAD chose each cell's endings and arrangement. Our DFT code then relaxed all but the semiconductor's middle in r²SCAN (PAW, 480 eV). A barrier joins r²SCAN's Fermi level to the bulk's HSE06 band edges through the electrostatic potential in that middle, with spin–orbit coupling in the valence edge. It and the interface energy are means of the cell's two interfaces. The interface energy is against the bulk semiconductor and the strained contact, whose strain energy is the learned potential's, at the chemical potentials given, which are in the middle of any range that is left free, and against the pure element for any added atoms. That with no reservoir has each cell at the potentials that favour it least, of those that the two crystals allow. A relaxation has settled once its forces are under 0.12 eV/Å and the next step promises under 0.03 eV, or once they are under 0.35 eV/Å and two steps have gained under 0.03 eV.", "check_against_measurements": {"summary": "The calculated electron barriers were compared with 84 published values, for cleanly laid metals and a few silicides on 16 semiconductors, and their difference between two semiconductors under one contact was 0.42 eV off (root mean square), or 0.38 eV without two partly finished cases. Diamond, SiC, GaN and ZnO were then set aside, as their barriers had been 0.6 to 1.2 eV off in separate checks of changing the contact, and on the other eleven it was 0.30 eV off, against 0.58 eV for predicting none, with barriers that were 0.16 eV too low on average, and nearly 0.4 eV on ZnS, ZnTe and CdTe. The difference between two contacts on one III–V crystal was worse than predicting none, and so was that between two nitrides or other such compounds on Si or Ge. On Ge, counting a later comparison, six of the seven contacts that were calculated under 0.35 eV measure 0.49 to 0.60. The ordered alloys, InAs, GaSb, AlSb, AlP, BP, BAs, BeTe, CdSe, the polar faces of CdS, compound contacts on any of these but Si and Ge, hole barriers, interface energies and the effect of changing the face are unchecked.", "properties": {"electron barrier": {"bar": "missed, with an error in a change of 0.42 eV, against a bar of 0.40 and 1.50 for predicting no change, once two partly finished cases are counted", "least_change_taken_as_resolved": "0.45 eV"}}, "failed": {"a barrier's change between two contacts on one III–V crystal": "an error in a change of 0.22 eV, against a bar of 0.40 and 0.17 for predicting no change", "a barrier's change between two nitrides or other such compounds on Si or Ge": "an error in a change of 0.36 eV, against a bar of 0.40 and 0.26 for predicting no change"}}, "notes": ["every interface is clean and at 0 K; the search lets the outer 3 to 4 Å of each crystal mix, which for a reactive metal can take up most or all of the contact, as that may be only 11 Å thick", "the search is short and can miss the lowest arrangement, and the barriers have no image lowering or band bending", "the k-mesh is shifted to leave out the zone's centre, so states at a band's very edge aren't sampled; a negative barrier means that the Fermi level lies in the band, and its size is rough", "VASP supplied the band edges' small steps from the k-mesh to the true extrema, and the spin–orbit shift"], "caution": "Some of these results are doubtful; see the notes after them.", "electron_barrier_eV": 1.12, "hole_barrier_eV": 1.12, "hse06_band_gap_eV": 2.23, "interface_energy_J_per_m2": 0.12, "interface_energy_with_no_reservoir_J_per_m2": 1.34, "values_are": "means over the cells", "cells_without_a_result": 0, "barrier_standard_error_eV": 0.1, "barrier_standard_error_is": "from the 0.14 eV by which such a contact's cells usually scatter", "chemical_potentials_against_the_elements_eV": {"Ga": -0.53, "P": -0.53, "Zr": -0.7, "Si": -1.17}, "cells": [{"contact_face": "(10-10)", "contact_strains_percent": [2.2, -2.2], "area_angstrom2": 89.1, "formula": "Ga48P56Si16Zr41", "electron_barrier_eV": 1.13, "hole_barrier_eV": 1.1, "interface_energy_J_per_m2": 0.16, "k_mesh": [6, 2, 1], "largest_force_eV_per_angstrom": 0.026, "relaxation_settled": true, "thickest_mixed_layer_angstrom": 2.4, "contact_atoms": 57, "contact_atoms_over_3.6_angstrom_from_the_semiconductors": 30, "structure_from_the_learned_potential": {"lattice_angstrom": [[3.854, 3.854, 0.0], [-11.561, 11.561, 0.0], [3.499, -3.956, 35.793]], "species": ["Zr", "Zr", "Zr", "Si", "Zr", "Si", "Si", "Si", "Zr", "Zr", "Zr", "Zr", "Zr", "Zr", "P", "Zr", "P", "Zr", "P", "P", "P", "P", "P", "P", "Ga", "Ga", "Ga", "Ga", "Ga", "Ga", "P", "P", "P", "P", "P", "P", "Ga", "Ga", "Ga", "Ga", "Ga", "Ga", "P", "P", "P", "P", "P", "P", "Ga", "Ga", "Ga", "Ga", "Ga", "Ga", "P", "P", "P", "P", "P", "P", "Ga", "Ga", "Ga", "Ga", "Ga", "Ga", "P", "P", "P", "P", "P", "P", "Ga", "Ga", "Ga", "Ga", "Ga", "Ga", "P", "P", "P", "P", "P", "P", "Ga", "Ga", "Ga", "Ga", "Ga", "Ga", "P", "P", "P", "P", "P", "P", "Ga", "Ga", "Ga", "Ga", "Ga", "Ga", "P", "P", "P", "P", "P", "P", "Ga", "Ga", "Ga", "Zr", "Ga", "Ga", "Zr", "Ga", "P", "P", "P", "Zr", "P", "Zr", "P", "Zr", "P", "Zr", "Zr", "Zr", "Zr", "Zr", "Si", "Si", "Si", "Zr", "Si", "Zr", "Zr", "Zr", "Zr", "Zr", "Zr", "Zr", "Zr", "Zr", "Zr", "Si", "Si", "Si", "Si", "Si", "Si", "Si", "Si", "Zr", "Zr", "Zr", "Zr", "Zr", "Zr", "Zr", "Zr"], "cartesian_positions_angstrom": [[-0.199, 4.373, -14.042], [-10.675, 11.167, -14.028], [-5.926, 10.282, -13.976], [-8.561, 9.111, -13.963], [-4.9, 5.234, -13.897], [-7.976, 12.343, -13.953], [-2.918, 3.192, -13.902], [-2.225, 6.421, -13.848], [-7.091, 7.562, -12.196], [-1.425, 1.678, -12.146], [-3.757, 7.886, -12.11], [2.067, 2.219, -12.039], [-6.24, 12.672, -11.706], [-8.203, 10.766, -11.658], [0.192, 4.069, -11.522], [-2.511, 4.712, -11.594], [-10.879, 11.407, -11.473], [-0.618, 6.639, -11.426], [-5.452, 9.85, -11.387], [-5.44, 5.556, -11.335], [0.088, 1.403, -10.118], [-8.012, 8.687, -10.012], [-8.057, 12.765, -9.958], [-3.162, 6.655, -9.977], [1.354, 6.058, -9.216], [-6.104, 9.647, -8.991], [-5.185, 5.828, -8.895], [-6.046, 13.35, -8.758], [-1.276, 5.89, -8.675], [1.793, 1.931, -8.588], [-1.785, 7.839, -7.453], [-5.712, 7.734, -7.606], [-1.866, 3.891, -7.555], [1.841, 4.025, -7.615], [-5.862, 11.438, -7.443], [-9.734, 11.46, -7.416], [-7.676, 7.681, -6.172], [-7.771, 11.532, -6.083], [0.111, 7.743, -6.101], [-3.804, 7.74, -6.155], [-0.122, 0.007, -6.132], [0.012, 3.843, -6.14], [-7.708, 9.634, -4.769], [-7.708, 13.488, -4.769], [-3.854, 5.781, -4.769], [-3.854, 9.634, -4.769], [0.0, 1.927, -4.769], [0.0, 5.781, -4.769], [-5.781, 5.781, -3.406], [-5.781, 9.634, -3.406], [1.927, 5.781, -3.406], [-1.927, 5.781, -3.406], [-9.634, 9.634, -3.406], [1.927, 1.927, -3.406], [-5.781, 7.708, -2.044], [-5.781, 11.561, -2.044], [-1.927, 3.854, -2.044], [-1.927, 7.708, -2.044], [-9.634, 11.561, -2.044], [1.927, 3.854, -2.044], [0.0, 7.708, -0.681], [-3.854, 7.708, -0.681], [0.0, 0.0, -0.681], [0.0, 3.854, -0.681], [-3.854, 11.561, -0.681], [-7.708, 11.561, -0.681], [-3.854, 5.781, 0.681], [-3.854, 9.634, 0.681], [0.0, 1.927, 0.681], [0.0, 5.781, 0.681], [-7.708, 9.634, 0.681], [-7.708, 13.488, 0.681], [1.927, 5.781, 2.044], [-1.927, 5.781, 2.044], [-9.634, 9.634, 2.044], [1.927, 1.927, 2.044], [-5.781, 5.781, 2.044], [-5.781, 9.634, 2.044], [-1.927, 3.854, 3.406], [-1.927, 7.708, 3.406], [-9.634, 11.561, 3.406], [1.927, 3.854, 3.406], [-5.781, 7.708, 3.406], [-5.781, 11.561, 3.406], [0.0, 0.0, 4.769], [0.0, 3.854, 4.769], [-3.854, 11.561, 4.769], [-7.708, 11.561, 4.769], [0.0, 7.708, 4.769], [-3.854, 7.708, 4.769], [-0.014, 1.907, 6.146], [0.061, 5.783, 6.126], [-7.749, 9.632, 6.181], [-7.703, 13.463, 6.15], [-3.872, 5.796, 6.089], [-3.866, 9.65, 6.139], [-1.92, 5.797, 7.346], [-5.76, 5.907, 7.454], [-9.639, 13.419, 7.481], [-5.802, 9.678, 7.51], [1.951, 5.684, 7.567], [-5.827, 13.43, 7.594], [-1.827, 7.735, 8.704], [-1.8, 3.929, 8.751], [1.902, 3.698, 8.92], [-9.677, 11.538, 8.949], [-5.687, 7.776, 8.933], [-5.775, 11.506, 9.044], [-3.726, 3.783, 10.21], [-7.799, 11.055, 10.287], [-0.049, 0.021, 10.335], [-3.503, 8.893, 10.407], [-7.557, 8.135, 10.349], [0.042, 3.946, 10.38], [-2.046, 5.945, 10.593], [-4.767, 6.291, 10.872], [-1.129, 1.927, 11.268], [-10.404, 10.37, 12.325], [-1.596, 8.014, 12.35], [-5.786, 11.502, 12.364], [-5.173, 8.78, 12.417], [0.294, 5.811, 12.549], [1.079, 2.978, 12.634], [-7.765, 9.624, 12.66], [-2.384, 4.545, 12.822], [-8.748, 12.656, 12.953], [-2.852, 10.327, 13.087], [-0.498, 0.687, 13.368], [-3.508, 6.892, 13.473], [-0.415, 8.009, 14.828], [-7.382, 11.287, 14.867], [-4.295, 11.83, 14.882], [-1.572, 5.409, 14.98], [-10.09, 10.059, 14.96], [-2.167, 2.154, 15.024], [-5.433, 9.19, 14.962], [0.467, 3.395, 15.054], [-0.742, 0.695, 16.79], [-6.506, 6.473, 16.571], [-8.947, 12.74, 16.638], [-3.099, 6.932, 16.692], [-7.73, 9.607, 17.188], [-1.924, 3.82, 17.27], [-5.806, 11.536, 17.227], [0.011, 5.744, 17.298], [-10.451, 10.394, 17.639], [-4.648, 4.631, 17.56], [0.788, 3.005, 17.701], [-4.986, 8.812, 17.607], [-1.778, 1.728, 19.237], [-7.534, 7.524, 19.092], [-7.898, 11.669, 19.105], [-2.068, 5.91, 19.18], [0.94, 0.896, 19.578], [-4.801, 6.736, 19.499], [2.866, 2.828, 19.566], [-2.87, 8.661, 19.506], [-9.418, 9.338, 20.089], [-3.614, 3.605, 20.112], [-0.242, 4.038, 20.2], [-6.012, 9.858, 20.071]]}, "structure_relaxed_in_r2scan": {"lattice_angstrom": [[3.854, 3.854, 0.0], [-11.561, 11.561, 0.0], [3.525, -3.968, 35.768]], "species": ["Zr", "Zr", "Zr", "Si", "Zr", "Si", "Si", "Si", "Zr", "Zr", "Zr", "Zr", "Zr", "Zr", "P", "Zr", "P", "Zr", "P", "P", "P", "P", "P", "P", "Ga", "Ga", "Ga", "Ga", "Ga", "Ga", "P", "P", "P", "P", "P", "P", "Ga", "Ga", "Ga", "Ga", "Ga", "Ga", "P", "P", "P", "P", "P", "P", "Ga", "Ga", "Ga", "Ga", "Ga", "Ga", "P", "P", "P", "P", "P", "P", "Ga", "Ga", "Ga", "Ga", "Ga", "Ga", "P", "P", "P", "P", "P", "P", "Ga", "Ga", "Ga", "Ga", "Ga", "Ga", "P", "P", "P", "P", "P", "P", "Ga", "Ga", "Ga", "Ga", "Ga", "Ga", "P", "P", "P", "P", "P", "P", "Ga", "Ga", "Ga", "Ga", "Ga", "Ga", "P", "P", "P", "P", "P", "P", "Ga", "Ga", "Ga", "Zr", "Ga", "Ga", "Zr", "Ga", "P", "P", "P", "Zr", "P", "Zr", "P", "Zr", "P", "Zr", "Zr", "Zr", "Zr", "Zr", "Si", "Si", "Si", "Zr", "Si", "Zr", "Zr", "Zr", "Zr", "Zr", "Zr", "Zr", "Zr", "Zr", "Zr", "Si", "Si", "Si", "Si", "Si", "Si", "Si", "Si", "Zr", "Zr", "Zr", "Zr", "Zr", "Zr", "Zr", "Zr"], "cartesian_positions_angstrom": [[-0.251, 4.421, -13.994], [-10.706, 11.195, -13.991], [-5.963, 10.321, -13.935], [-8.581, 9.132, -13.951], [-4.874, 5.289, -13.876], [-8.032, 12.375, -13.914], [-2.928, 3.194, -13.882], [-2.22, 6.507, -13.834], [-7.058, 7.561, -12.233], [-1.458, 1.708, -12.131], [-3.76, 7.959, -12.099], [2.045, 2.208, -11.976], [-6.252, 12.688, -11.711], [-8.224, 10.797, -11.603], [0.17, 4.102, -11.486], [-2.528, 4.756, -11.633], [-10.922, 11.417, -11.431], [-0.648, 6.692, -11.385], [-5.472, 9.895, -11.366], [-5.391, 5.604, -11.332], [0.094, 1.464, -10.109], [-7.989, 8.661, -10.031], [-8.042, 12.706, -9.882], [-3.131, 6.709, -9.982], [1.347, 6.024, -9.241], [-6.083, 9.637, -8.996], [-5.162, 5.843, -8.917], [-6.024, 13.377, -8.78], [-1.293, 5.88, -8.665], [1.797, 1.937, -8.568], [-1.782, 7.841, -7.451], [-5.707, 7.734, -7.593], [-1.875, 3.863, -7.573], [1.835, 4.034, -7.604], [-5.85, 11.457, -7.453], [-9.736, 11.462, -7.401], [-7.678, 7.682, -6.178], [-7.76, 11.53, -6.091], [0.114, 7.742, -6.106], [-3.801, 7.735, -6.16], [-0.126, 0.007, -6.129], [-0.003, 3.841, -6.146], [-7.708, 9.634, -4.769], [-7.708, 13.488, -4.769], [-3.854, 5.781, -4.769], [-3.854, 9.634, -4.769], [0.0, 1.927, -4.769], [0.0, 5.781, -4.769], [-5.781, 5.781, -3.406], [-5.781, 9.634, -3.406], [1.927, 5.781, -3.406], [-1.927, 5.781, -3.406], [-9.634, 9.634, -3.406], [1.927, 1.927, -3.406], [-5.781, 7.708, -2.044], [-5.781, 11.561, -2.044], [-1.927, 3.854, -2.044], [-1.927, 7.708, -2.044], [-9.634, 11.561, -2.044], [1.927, 3.854, -2.044], [0.0, 7.708, -0.681], [-3.854, 7.708, -0.681], [0.0, 0.0, -0.681], [0.0, 3.854, -0.681], [-3.854, 11.561, -0.681], [-7.708, 11.561, -0.681], [-3.854, 5.781, 0.681], [-3.854, 9.634, 0.681], [0.0, 1.927, 0.681], [0.0, 5.781, 0.681], [-7.708, 9.634, 0.681], [-7.708, 13.488, 0.681], [1.927, 5.781, 2.044], [-1.927, 5.781, 2.044], [-9.634, 9.634, 2.044], [1.927, 1.927, 2.044], [-5.781, 5.781, 2.044], [-5.781, 9.634, 2.044], [-1.927, 3.854, 3.406], [-1.927, 7.708, 3.406], [-9.634, 11.561, 3.406], [1.927, 3.854, 3.406], [-5.781, 7.708, 3.406], [-5.781, 11.561, 3.406], [0.0, 0.0, 4.769], [0.0, 3.854, 4.769], [-3.854, 11.561, 4.769], [-7.708, 11.561, 4.769], [0.0, 7.708, 4.769], [-3.854, 7.708, 4.769], [-0.001, 1.903, 6.138], [0.051, 5.782, 6.122], [-7.744, 9.641, 6.167], [-7.7, 13.47, 6.147], [-3.893, 5.789, 6.1], [-3.855, 9.652, 6.132], [-1.936, 5.793, 7.35], [-5.789, 5.902, 7.502], [-9.632, 13.414, 7.49], [-5.789, 9.678, 7.499], [1.958, 5.674, 7.551], [-5.82, 13.438, 7.595], [-1.88, 7.695, 8.763], [-1.77, 3.913, 8.726], [1.929, 3.7, 8.92], [-9.649, 11.547, 8.952], [-5.682, 7.803, 8.919], [-5.763, 11.516, 9.016], [-3.722, 3.649, 10.072], [-7.762, 11.06, 10.287], [-0.014, 0.047, 10.348], [-3.591, 8.611, 10.542], [-7.541, 8.008, 10.376], [0.104, 3.895, 10.425], [-2.037, 5.811, 10.684], [-4.802, 6.016, 10.888], [-1.13, 1.943, 11.256], [-10.4, 10.407, 12.342], [-1.527, 8.02, 12.454], [-5.784, 11.534, 12.375], [-5.22, 8.861, 12.509], [0.378, 5.919, 12.54], [1.139, 3.026, 12.659], [-7.784, 9.678, 12.674], [-2.242, 4.696, 12.975], [-8.742, 12.69, 12.959], [-2.872, 10.37, 13.057], [-0.459, 0.729, 13.386], [-3.553, 7.003, 13.548], [-0.356, 8.08, 14.901], [-7.38, 11.332, 14.894], [-4.292, 11.841, 14.893], [-1.566, 5.542, 15.037], [-10.071, 10.104, 14.968], [-2.14, 2.194, 15.04], [-5.487, 9.207, 15.007], [0.46, 3.489, 15.04], [-0.72, 0.721, 16.788], [-6.508, 6.468, 16.572], [-8.941, 12.785, 16.634], [-3.122, 6.972, 16.739], [-7.731, 9.628, 17.199], [-1.899, 3.862, 17.264], [-5.804, 11.555, 17.242], [0.039, 5.785, 17.326], [-10.442, 10.433, 17.636], [-4.655, 4.667, 17.6], [0.798, 3.032, 17.702], [-4.994, 8.832, 17.631], [-1.757, 1.767, 19.243], [-7.534, 7.552, 19.1], [-7.893, 11.699, 19.116], [-2.065, 5.945, 19.196], [0.955, 0.936, 19.596], [-4.807, 6.756, 19.518], [2.884, 2.861, 19.566], [-2.886, 8.689, 19.539], [-9.418, 9.375, 20.084], [-3.606, 3.627, 20.107], [-0.237, 4.091, 20.215], [-6.022, 9.875, 20.096]]}}, {"contact_face": "(10-10)", "contact_strains_percent": [3.8, -3.6], "area_angstrom2": 89.1, "formula": "Ga48P55Si16Zr40", "electron_barrier_eV": 1.1, "hole_barrier_eV": 1.13, "interface_energy_J_per_m2": 0.07, "rough_electron_barriers_at_the_semiconductors_upper_and_lower_faces_from_the_field_in_its_middle_eV": [0.98, 1.22], "k_mesh": [4, 2, 1], "largest_force_eV_per_angstrom": 0.03, "relaxation_settled": true, "thickest_mixed_layer_angstrom": 2.6, "contact_atoms": 56, "contact_atoms_over_3.6_angstrom_from_the_semiconductors": 29, "structure_from_the_learned_potential": {"lattice_angstrom": [[7.707, 0.0, 0.0], [0.0, 11.561, 0.0], [-0.51, 4.167, 35.676]], "species": ["Zr", "Zr", "Zr", "Si", "Zr", "Si", "Si", "Si", "Zr", "Zr", "Zr", "Zr", "Zr", "Zr", "Zr", "Zr", "P", "P", "P", "P", "P", "P", "P", "Ga", "Ga", "Ga", "Ga", "Ga", "Ga", "Zr", "P", "P", "P", "P", "P", "P", "Ga", "Ga", "Ga", "Ga", "Ga", "Ga", "P", "P", "P", "P", "P", "P", "Ga", "Ga", "Ga", "Ga", "Ga", "Ga", "P", "P", "P", "P", "P", "P", "Ga", "Ga", "Ga", "Ga", "Ga", "Ga", "P", "P", "P", "P", "P", "P", "Ga", "Ga", "Ga", "Ga", "Ga", "Ga", "P", "P", "P", "P", "P", "P", "Ga", "Ga", "Ga", "Ga", "Ga", "Ga", "P", "P", "P", "P", "P", "P", "Ga", "Ga", "Ga", "Ga", "Ga", "Ga", "P", "P", "P", "P", "P", "P", "Ga", "Ga", "Ga", "Ga", "Ga", "Ga", "P", "P", "P", "P", "P", "Zr", "Zr", "Zr", "Zr", "Zr", "Zr", "P", "Zr", "Si", "Si", "Zr", "Zr", "Zr", "Zr", "Si", "Si", "Zr", "Zr", "Zr", "Zr", "Zr", "Zr", "Zr", "Zr", "Si", "Si", "Si", "Si", "Si", "Si", "Si", "Si", "Zr", "Zr", "Zr", "Zr", "Zr", "Zr", "Zr", "Zr"], "cartesian_positions_angstrom": [[4.331, 3.716, -14.06], [0.441, 0.802, -14.069], [0.409, 6.59, -13.995], [1.514, 3.722, -13.926], [4.422, 9.497, -13.969], [3.266, 0.84, -13.933], [3.278, 6.573, -13.905], [1.572, 9.542, -13.962], [7.13, 3.464, -12.15], [5.32, 6.364, -11.97], [5.239, 0.942, -11.956], [7.267, 9.583, -12.095], [2.301, 5.202, -11.629], [2.339, 2.258, -11.648], [2.41, 10.945, -11.704], [2.45, 8.113, -11.734], [4.603, 3.744, -11.47], [0.086, 0.678, -11.48], [0.094, 6.997, -11.381], [4.762, 9.657, -11.303], [0.792, 3.708, -10.025], [3.704, 6.756, -9.888], [3.659, 0.762, -9.828], [0.996, 9.55, -9.532], [5.773, 1.886, -9.178], [6.373, 9.638, -8.919], [1.963, 5.601, -8.715], [1.99, 2.032, -8.66], [5.83, 5.874, -9.104], [3.597, 9.656, -8.81], [1.775, 7.751, -7.625], [1.811, 11.476, -7.566], [5.778, 11.563, -7.576], [5.821, 3.861, -7.702], [5.745, 7.739, -7.554], [2.09, 3.844, -7.218], [3.789, 0.009, -6.146], [4.066, 3.856, -6.076], [3.767, 7.704, -6.153], [-0.042, -0.042, -6.111], [-0.011, 3.85, -6.149], [-0.043, 7.749, -6.114], [3.854, 1.927, -4.769], [3.854, 5.781, -4.769], [3.854, 9.634, -4.769], [0.0, 1.927, -4.769], [0.0, 5.781, -4.769], [0.0, 9.634, -4.769], [5.781, 9.634, -3.406], [5.781, 1.927, -3.406], [5.781, 5.781, -3.406], [1.927, 9.634, -3.406], [1.927, 1.927, -3.406], [1.927, 5.781, -3.406], [5.781, 0.0, -2.044], [5.781, 3.854, -2.044], [5.781, 7.708, -2.044], [1.927, 0.0, -2.044], [1.927, 3.854, -2.044], [1.927, 7.708, -2.044], [0.0, 7.708, -0.681], [0.0, 0.0, -0.681], [0.0, 3.854, -0.681], [3.854, 7.708, -0.681], [3.854, 0.0, -0.681], [3.854, 3.854, -0.681], [0.0, 9.634, 0.681], [0.0, 1.927, 0.681], [0.0, 5.781, 0.681], [3.854, 9.634, 0.681], [3.854, 1.927, 0.681], [3.854, 5.781, 0.681], [1.927, 5.781, 2.044], [1.927, 9.634, 2.044], [1.927, 1.927, 2.044], [5.781, 5.781, 2.044], [5.781, 9.634, 2.044], [5.781, 1.927, 2.044], [1.927, 7.708, 3.406], [1.927, 0.0, 3.406], [1.927, 3.854, 3.406], [5.781, 7.708, 3.406], [5.781, 0.0, 3.406], [5.781, 3.854, 3.406], [3.854, 3.854, 4.769], [3.854, 7.708, 4.769], [3.854, 0.0, 4.769], [7.708, 3.854, 4.769], [7.708, 7.708, 4.769], [7.708, 0.0, 4.769], [3.883, 5.783, 6.115], [3.875, 9.63, 6.164], [3.83, 1.919, 6.173], [7.72, 5.799, 6.115], [7.719, 9.62, 6.124], [7.664, 1.925, 6.141], [1.957, 5.799, 7.431], [5.804, 5.847, 7.471], [1.921, 9.606, 7.49], [1.868, 1.9, 7.501], [5.829, 9.605, 7.512], [5.762, 1.946, 7.542], [1.792, 3.879, 8.796], [5.783, 3.952, 8.861], [2.016, 7.677, 8.849], [5.8, 11.53, 8.891], [1.775, 11.515, 8.893], [5.864, 7.712, 8.968], [3.731, 3.964, 10.029], [3.764, 11.504, 10.076], [0.157, 7.02, 10.153], [7.686, 4.28, 10.286], [3.895, 7.605, 10.324], [7.643, 11.286, 10.441], [3.923, 1.974, 11.189], [3.568, 10.237, 12.132], [0.205, 1.823, 12.132], [3.004, 4.942, 12.223], [0.716, 8.195, 12.245], [5.904, 8.881, 12.379], [5.595, 3.698, 12.406], [5.635, 0.523, 12.528], [0.518, 5.546, 12.666], [3.114, 7.647, 12.961], [0.984, 10.696, 13.001], [5.647, 6.351, 13.174], [2.533, 2.4, 13.234], [6.565, 10.601, 14.697], [4.808, 2.105, 14.705], [3.769, 10.787, 14.774], [3.828, 5.028, 14.78], [7.582, 2.09, 14.781], [7.689, 7.835, 14.797], [6.608, 4.874, 14.812], [4.96, 8.101, 14.878], [2.864, 2.106, 16.552], [2.88, 7.905, 16.508], [0.896, 10.783, 16.495], [0.941, 4.955, 16.485], [5.734, 0.657, 17.006], [5.758, 6.441, 17.067], [5.734, 3.539, 17.067], [5.772, 9.347, 17.126], [0.383, 2.081, 17.488], [0.402, 7.856, 17.49], [3.38, 10.779, 17.488], [3.406, 5.022, 17.487], [4.262, 2.082, 18.996], [4.239, 7.877, 18.962], [7.253, 10.829, 18.986], [7.262, 4.986, 18.938], [1.915, 3.549, 19.399], [1.876, 9.333, 19.406], [1.908, 0.659, 19.455], [1.896, 6.437, 19.4], [6.739, 2.09, 19.953], [6.717, 7.891, 19.94], [4.764, 10.792, 19.947], [4.78, 4.996, 19.947]]}, "structure_relaxed_in_r2scan": {"lattice_angstrom": [[7.707, 0.0, 0.0], [0.0, 11.561, 0.0], [-0.411, 4.109, 35.717]], "species": ["Zr", "Zr", "Zr", "Si", "Zr", "Si", "Si", "Si", "Zr", "Zr", "Zr", "Zr", "Zr", "Zr", "Zr", "Zr", "P", "P", "P", "P", "P", "P", "P", "Ga", "Ga", "Ga", "Ga", "Ga", "Ga", "Zr", "P", "P", "P", "P", "P", "P", "Ga", "Ga", "Ga", "Ga", "Ga", "Ga", "P", "P", "P", "P", "P", "P", "Ga", "Ga", "Ga", "Ga", "Ga", "Ga", "P", "P", "P", "P", "P", "P", "Ga", "Ga", "Ga", "Ga", "Ga", "Ga", "P", "P", "P", "P", "P", "P", "Ga", "Ga", "Ga", "Ga", "Ga", "Ga", "P", "P", "P", "P", "P", "P", "Ga", "Ga", "Ga", "Ga", "Ga", "Ga", "P", "P", "P", "P", "P", "P", "Ga", "Ga", "Ga", "Ga", "Ga", "Ga", "P", "P", "P", "P", "P", "P", "Ga", "Ga", "Ga", "Ga", "Ga", "Ga", "P", "P", "P", "P", "P", "Zr", "Zr", "Zr", "Zr", "Zr", "Zr", "P", "Zr", "Si", "Si", "Zr", "Zr", "Zr", "Zr", "Si", "Si", "Zr", "Zr", "Zr", "Zr", "Zr", "Zr", "Zr", "Zr", "Si", "Si", "Si", "Si", "Si", "Si", "Si", "Si", "Zr", "Zr", "Zr", "Zr", "Zr", "Zr", "Zr", "Zr"], "cartesian_positions_angstrom": [[4.216, 3.701, -14.082], [0.344, 0.859, -14.098], [0.31, 6.606, -14.037], [1.408, 3.772, -13.99], [4.307, 9.515, -14.014], [3.169, 0.869, -14.003], [3.188, 6.572, -13.974], [1.431, 9.571, -14.044], [7.031, 3.506, -12.218], [5.22, 6.313, -12.025], [5.108, 1.0, -11.992], [7.092, 9.635, -12.22], [2.207, 5.214, -11.654], [2.229, 2.272, -11.676], [2.267, 10.963, -11.769], [2.359, 8.128, -11.815], [4.524, 3.726, -11.497], [-0.06, 0.704, -11.533], [-0.004, 7.034, -11.446], [4.615, 9.757, -11.35], [0.674, 3.721, -10.056], [3.602, 6.806, -9.963], [3.505, 0.731, -9.877], [0.785, 9.501, -9.814], [5.699, 1.846, -9.191], [6.178, 9.631, -9.053], [1.927, 5.648, -8.718], [1.906, 2.043, -8.68], [5.747, 5.868, -9.142], [3.312, 9.659, -8.92], [1.827, 7.749, -7.556], [1.834, 11.51, -7.517], [5.773, 11.537, -7.603], [5.783, 3.85, -7.714], [5.756, 7.739, -7.596], [2.042, 3.859, -7.25], [3.796, 0.011, -6.159], [4.028, 3.857, -6.092], [3.787, 7.696, -6.166], [-0.048, -0.029, -6.132], [-0.052, 3.852, -6.158], [-0.045, 7.737, -6.139], [3.854, 1.927, -4.769], [3.854, 5.781, -4.769], [3.854, 9.634, -4.769], [0.0, 1.927, -4.769], [0.0, 5.781, -4.769], [0.0, 9.634, -4.769], [5.781, 9.634, -3.406], [5.781, 1.927, -3.406], [5.781, 5.781, -3.406], [1.927, 9.634, -3.406], [1.927, 1.927, -3.406], [1.927, 5.781, -3.406], [5.781, 0.0, -2.044], [5.781, 3.854, -2.044], [5.781, 7.708, -2.044], [1.927, 0.0, -2.044], [1.927, 3.854, -2.044], [1.927, 7.708, -2.044], [0.0, 7.708, -0.681], [0.0, 0.0, -0.681], [0.0, 3.854, -0.681], [3.854, 7.708, -0.681], [3.854, 0.0, -0.681], [3.854, 3.854, -0.681], [0.0, 9.634, 0.681], [0.0, 1.927, 0.681], [0.0, 5.781, 0.681], [3.854, 9.634, 0.681], [3.854, 1.927, 0.681], [3.854, 5.781, 0.681], [1.927, 5.781, 2.044], [1.927, 9.634, 2.044], [1.927, 1.927, 2.044], [5.781, 5.781, 2.044], [5.781, 9.634, 2.044], [5.781, 1.927, 2.044], [1.927, 7.708, 3.406], [1.927, 0.0, 3.406], [1.927, 3.854, 3.406], [5.781, 7.708, 3.406], [5.781, 0.0, 3.406], [5.781, 3.854, 3.406], [3.854, 3.854, 4.769], [3.854, 7.708, 4.769], [3.854, 0.0, 4.769], [7.708, 3.854, 4.769], [7.708, 7.708, 4.769], [7.708, 0.0, 4.769], [3.886, 5.787, 6.112], [3.879, 9.632, 6.159], [3.844, 1.923, 6.168], [7.704, 5.796, 6.119], [7.714, 9.624, 6.121], [7.665, 1.925, 6.141], [1.952, 5.788, 7.422], [5.791, 5.837, 7.503], [1.922, 9.61, 7.481], [1.879, 1.899, 7.491], [5.828, 9.615, 7.525], [5.766, 1.933, 7.569], [1.789, 3.871, 8.781], [5.775, 3.938, 8.883], [1.999, 7.673, 8.822], [5.811, 11.517, 8.918], [1.796, 11.52, 8.864], [5.854, 7.73, 8.99], [3.711, 3.933, 10.052], [3.761, 11.443, 10.099], [0.154, 7.048, 10.157], [7.698, 4.323, 10.282], [3.861, 7.603, 10.318], [7.69, 11.279, 10.443], [3.937, 1.93, 11.209], [3.607, 10.16, 12.122], [0.189, 1.763, 12.144], [3.023, 4.929, 12.188], [0.738, 8.173, 12.263], [5.928, 8.824, 12.397], [5.63, 3.639, 12.354], [5.63, 0.467, 12.537], [0.544, 5.531, 12.65], [3.14, 7.618, 12.95], [1.009, 10.678, 12.987], [5.665, 6.261, 13.007], [2.484, 2.442, 13.221], [6.577, 10.526, 14.687], [4.793, 2.095, 14.69], [3.805, 10.772, 14.734], [3.846, 5.035, 14.752], [7.539, 2.093, 14.745], [7.689, 7.746, 14.781], [6.61, 4.897, 14.784], [4.967, 8.045, 14.858], [2.884, 2.091, 16.56], [2.886, 7.858, 16.485], [0.884, 10.752, 16.486], [0.933, 4.909, 16.472], [5.733, 0.632, 16.966], [5.755, 6.417, 17.055], [5.747, 3.508, 17.04], [5.754, 9.33, 17.118], [0.395, 2.038, 17.446], [0.404, 7.841, 17.469], [3.369, 10.769, 17.455], [3.404, 4.982, 17.471], [4.261, 2.066, 18.988], [4.237, 7.85, 18.97], [7.251, 10.813, 18.974], [7.261, 4.97, 18.941], [1.904, 3.521, 19.382], [1.878, 9.303, 19.384], [1.91, 0.625, 19.45], [1.902, 6.413, 19.397], [6.747, 2.077, 19.892], [6.732, 7.882, 19.908], [4.756, 10.775, 19.917], [4.77, 4.97, 19.932]]}}], "notes_on_the_results": {"notes": ["in cells 1 and 2 the two interfaces together are rich in the semiconductor's anions, as the search could choose among a face's endings and add atoms; a real contact with fewer to draw on could have another barrier", "in all of its cells the two crystals have mixed, so the interface isn't abrupt: the barrier there is that of the mixed layer found, and not of the contact's own crystal and face, and the interface energy includes the heat of that reaction, as far as this thin cell and short search let it go", "the search could add or remove atoms at the chemical potentials given, as if from a reservoir, and the interface energy includes what that gained; had the two crystals been their only source, with pure elements left over, the same cells would give 1.34 J/m², or less if those elements reacted in turn"]}, "run_times": ["structure search with the learned potential PET-MAD, 2 runs (159 to 161 atoms): 989 to 1,025 s each on 16 vCPUs (AMD EPYC).", "r²SCAN relaxation in our DFT code, 2 runs (159 to 161 atoms): 272 to 932 s each on 16 vCPUs (AMD EPYC).", "r²SCAN single point in our DFT code (161 atoms): 1,328 s on 16 vCPUs (Intel Xeon).", "r²SCAN single point in our DFT code (159 atoms): 143 s on 16 vCPUs (AMD EPYC)."]}